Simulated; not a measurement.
{"formula": "RuSbTe", "space_group": "P2_1", "property": "spin–orbit splittings at the band edges", "method": {"name": "r²SCAN with spin–orbit coupling", "program": "dft", "known_error": "In our tests on 11 semiconductors with no atom heavier than tellurium, r²SCAN's split-off energies were typically 5% under the measured ones (in Carrier and Wei, arXiv:cond-mat/0403409), while its gaps are usually too narrow, and its spin splittings have had only one test against measurement (Sakano et al., arXiv:1205.3005)."}, "notes": ["The bands, and so the gap, were made self-consistent with spin–orbit coupling, with no atom moved.", "Coordinates of k are in the reciprocal axes of the conventional cell."], "caution": "The crystal's structure or ground state is in some doubt; see the notes after the results.", "values": {"r²SCAN_gap_without_the_coupling_eV": 0.94, "r²SCAN_gap_with_the_coupling_eV": 0.9, "valence_top_at": "near k = (0.49, 0, 0.03)", "conduction_bottom_at": "zone-boundary point k = (0.5, 0.5, −0.5)", "valence_spin_splitting_meV": 6, "valence_spin_splitting_coefficient_α_eV_Å": 0.18, "conduction_spin_splitting_meV": 0, "conduction_spin_splitting_coefficient_α_eV_Å": 0.06}, "measured": ["Measured on RuSbTe (P21/c): band gap 0.5 eV (thermal gap, from data above 500 K, resistivity vs temperature).", "Measured on RuSbTe (P21/c): band gap 0.5 eV."], "structure": {"cell": {"a": 6.656, "b": 6.569, "c": 6.74, "beta": 114.35}, "sites": [["Ru", "2a", 0.223, 0, 0.4596], ["Ru", "2a", 0.2279, 0.5, 0.9573], ["Sb", "2a", 0.1496, 0.8532, 0.0784], ["Sb", "2a", 0.3554, 0.3592, 0.3706], ["Te", "2a", 0.1552, 0.6339, 0.5729], ["Te", "2a", 0.352, 0.1285, 0.8739]], "relaxed_in": "r²SCAN", "starting_structure": "a calculated one from the Alexandria database"}, "ground_state": {"method": "r²SCAN", "program": "dft", "energy_above_hull_meV_per_atom": 11, "magnetic_order": "none"}, "notes_on_the_results": {"notes": ["Without the coupling, neither edge is a threefold level that lies clear of the other bands, so no split-off energy is given.", "Spins at the valence edge: the band's two branches lie 5.7 meV apart. The edge lies 0.026 Å⁻¹ from the zone-boundary point k = (0.5, 0, 0), where time reversal makes them meet, and 1.0 meV higher than the band there. Near that point they part by 2αk, with a linear coefficient α of 0.18 eV Å roughly along [3 0 −1] and next to nothing across it. The edge's offset is partly in a direction with less splitting, and parts the levels only as 0.017 Å⁻¹ would at the largest α. The spins keep mostly to one axis, along [1 0 3]. Their component along it makes up 97% of their squared length, with each direction of k weighted by its splitting squared. Rashba's pattern makes up 62% of the spins' squared length, with the same weights.", "Spins at the conduction edge: the band's two branches lie within 1 meV of each other. Near the zone-boundary point k = (0.5, 0.5, −0.5) they part by 2αk, with a linear coefficient α of 0.06 eV Å along [0 1 0] and next to nothing across it. The spins keep mostly to one axis, along [0 1 0]. Their component along it makes up 100% of their squared length, with each direction of k weighted by its splitting squared. Rashba's pattern makes up 0% of the spins' squared length, with the same weights.", "The remaining notes are on the crystal's structure and ground state.", "The crystal lies 11 meV per atom above another structure of this formula, one from our own calculations in space group P2_1/c.", "Without spin–orbit coupling, a narrow gap in r²SCAN of a compound of Sb, Te, Hg or Tl can be too wide as well as too narrow."]}, "run_times": {"this_property": ["r²SCAN+SOC single point with band energies (12 atoms, 56 k-points, with a search for the band edges over many further k-points): 79 s on 16 vCPUs (AMD EPYC)."]}}